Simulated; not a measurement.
{"formula": "Mg3(PO4)2", "space_group": "P2_1/c", "property": "relaxed structure and ground state", "method": {"name": "PBEsol", "program": "VASP 6.6.1", "in_general": "The crystal is relaxed with density functional theory in VASP, a plane-wave PAW code, using PBEsol, a GGA functional, with spin. DFT starts from a learned potential's guess (PET-MAD or PET-OMat) where that lies near the starting structure, and from the starting structure too where the guess goes far. A few collinear magnetic orders are tried wherever a moment survives, and the relaxation keeps the starting symmetry unless such an order lowers it. All this is at 0 K, for perfectly ordered crystals, without zero-point energy, spin–orbit coupling, a Hubbard U or long-range dispersion forces. VASP gives the energies, forces and stresses, and our own optimiser moves the atoms and the cell, with the stress corrected for the finite cutoff."}, "structure": {"cell": {"a": 5.095, "b": 8.255, "c": 8.875, "beta": 120.9}, "sites": [["Mg", "2a", 0, 0, 0], ["Mg", "4e", 0.0136, 0.144, 0.6084], ["P", "4e", 0.3346, 0.6949, 0.3002], ["O", "4e", 0.1811, 0.6357, 0.7385], ["O", "4e", 0.1906, 0.5749, 0.144], ["O", "4e", 0.258, 0.6451, 0.4411], ["O", "4e", 0.3178, 0.1981, 0.1236]], "relaxed_in": "PBEsol", "starting_structure": "a measured one from the Crystallography Open Database", "before_relaxation": {"space_group": "P2_1/c", "cell": {"a": 5.071, "b": 8.282, "c": 8.832, "beta": 120.93}, "sites": [["Mg", "2a", 0, 0, 0], ["Mg", "4e", 0.0175, 0.1432, 0.6095], ["P", "4e", 0.3359, 0.6946, 0.3004], ["O", "4e", 0.1878, 0.6371, 0.7408], ["O", "4e", 0.1914, 0.5759, 0.1455], ["O", "4e", 0.2599, 0.6446, 0.4411], ["O", "4e", 0.3226, 0.1995, 0.1262]]}}, "values": {"volume_Å3_per_atom": 12.32, "density_g_per_cm3": 2.73, "formation_energy_eV_per_atom": -2.694, "band_gap_eV": 5.15, "least_direct_gap_eV": 5.18, "magnetic_order": "none"}, "measured": ["Measured at 296 K: a = 5.071 Å, b = 8.282 Å, c = 8.832 Å and β = 120.93° (Hong et al., Acta Crystallographica C, 2010; COD 2017953). The relaxed volume is 0.7% larger. In the measured cell, the relaxed fractional coordinates put every atom within 0.04 Å of its measured place."], "notes_on_the_results": {"notes": ["Relaxed Mg₃(PO₄)₂: space group P2_1/c, 26 atoms in the primitive cell, 12.32 Å³ per atom, 2.73 g/cm³", "Neighbours: Mg1 has 6 O (2 at 2.04, 2 at 2.14 and 2 at 2.16 Å) [MgO₆ octahedron, angles 81 to 99°]. Mg2 has 5 O at 1.97 to 2.12 Å. P has 4 O (1 at 1.54, 2 at 1.55 and 1 at 1.56 Å). O1, O2, O3 and O4 have 1 P at 1.54 to 1.56 Å and 2 Mg at 1.97 to 2.16 Å. The shortest Mg–Mg distance is 3.02 Å.", "Formation energy: −2.694 eV per atom, from hcp Mg (space group P6_3/mmc), black P (space group Cmce; measured enthalpies usually start from red P or else from white P, which lies higher) and O₂ molecules.", "Magnetism: no moments survive from a start with parallel spins.", "Band gap (PBEsol): 5.15 eV, indirect, from a point near k = (0, 0, 0.33) to Γ. At their nearest, the two edges' k-points lie 0.28 Å⁻¹ apart. The least direct gap is 5.18 eV, at Γ. Here k is in the reciprocal axes of the conventional cell."]}, "run_times": {"this_calculation": ["VASP, PBEsol single point, 2 runs (26 atoms): 87 s (16 k-points, spin-polarised, light settings) and 2.1 min (72 k-points) on 32 vCPUs (AMD EPYC).", "The learned potential PET-OMat, finite-difference Hessian to precondition DFT's relaxation (26 atoms): 24 s on 4 vCPUs (AMD EPYC).", "VASP, PBEsol relaxation (26 atoms, 16 k-points, 3 steps): 2.1 min on 32 vCPUs (AMD EPYC).", "VASP, PBEsol single point with band energies (26 atoms, 36 k-points, bands at 107 k-points): 4.0 min on 32 vCPUs (AMD EPYC).", "Together these used 5.1 vCPU-hours."]}}